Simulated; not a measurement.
{"formula": "Sc8Ni2Ru", "space_group": "C2/m", "property": "electric field gradients and quadrupole couplings", "method": {"name": "r²SCAN", "program": "our DFT code", "known_error": "In our tests on 74 crystals, 83 quadrupole couplings of various elements lay typically 10% from the measured ones, and within 25% four times in five, though small ones can be far off."}, "notes": ["The gradients are for atoms at rest. Vzz is the tensor's principal value of largest size. A coupling is the size of eQVzz/h, for the isotope's tabulated quadrupole moment Q (Stone, IAEA, INDC(NDS)-0833, 2021). A site's number counts its element's sites in the structure's order.", "The gradient at Ni is less sure than the known error says. In our repeats of gradients over 0.3 × 10²¹ V/m² that passed our other checks, our DFT code's and VASP's sizes differed by over a quarter at 17 of 48 sites of Ni and 12 of 44 of Ir, against 4% of all others."], "caution": "Some of these results are doubtful; see the notes after them.", "values": {"sites": {"Sc1": {"Vzz_1e21_V_per_m2": 3.39, "asymmetry": 0.66, "Vzz_axis": "at 84° to its shortest bond (to Ru)", "isotope": "45Sc", "quadrupole_coupling_size_MHz": 18.0, "highest_NQR_line_MHz": 3.69}, "Sc2": {"Vzz_1e21_V_per_m2": -2.03, "asymmetry": 0.23, "Vzz_axis": "towards a neighbouring Ru", "isotope": "45Sc", "quadrupole_coupling_size_MHz": 10.8, "highest_NQR_line_MHz": 2.3}, "Sc3": {"Vzz_1e21_V_per_m2": 0.43, "asymmetry": 0.75, "Vzz_axis": "along b", "isotope": "45Sc", "quadrupole_coupling_size_MHz": 2.29, "highest_NQR_line_MHz": 0.462}, "Sc4": {"Vzz_1e21_V_per_m2": 2.08, "asymmetry": 0.54, "Vzz_axis": "at 69° to its shortest bond (to Ni)", "isotope": "45Sc", "quadrupole_coupling_size_MHz": 11.1, "highest_NQR_line_MHz": 2.3}, "Ni": {"Vzz_1e21_V_per_m2": -2.87, "asymmetry": 0.92, "isotope": "61Ni", "quadrupole_coupling_size_MHz": 11.2, "highest_NQR_line_MHz": 6.37}, "Ru": {"Vzz_1e21_V_per_m2": 4.83, "asymmetry": 0.27, "isotope": "101Ru", "quadrupole_coupling_size_MHz": 53.7, "highest_NQR_line_MHz": 15.9}}}, "structure": {"cell": {"a": 15.667, "b": 4.671, "c": 6.234, "beta": 108.64}, "sites": [["Sc", "4i", 0.0971, 0, 0.4515], ["Sc", "4i", 0.1709, 0, 0.9728], ["Sc", "4i", 0.3046, 0, 0.6917], ["Sc", "4i", 0.4667, 0, 0.2067], ["Ni", "4i", 0.3171, 0, 0.3047], ["Ru", "2a", 0, 0, 0]], "relaxed_in": "r²SCAN", "starting_structure": "a calculated one from the Alexandria database"}, "ground_state": {"method": "r²SCAN", "program": "our DFT code", "energy_above_hull_meV_per_atom": 0, "magnetic_order": "none"}, "notes_on_the_results": {"notes": ["At Ni and Ru, a coarser mesh of k-points may change the gradient by up to a quarter, or by 0.04 × 10²¹ V/m² where it is small.", "Where the asymmetry is near 1, Vzz's sign and axis say little."]}, "run_times": {"this_property": ["Our DFT code, r²SCAN single point with electric field gradients, 2 runs (11 atoms): 16 s (432 k-points) and 30 s (960 k-points) on 16 vCPUs (AMD EPYC)."]}}